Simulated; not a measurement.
{"formula": "C12H44Cl6N6O4", "space_group": "P-1", "property": "orbital make-up of the electronic states", "method": {"name": "r²SCAN+rVV10, with Löwdin's projections of the states", "program": "our DFT code", "known_error": "In our tests on 61 crystals, our DFT code and VASP agreed within 0.05 eV on a centre and 1 point on a share nine times in ten, but another choice of orbitals often changes a share by 10 to 60% of itself, and typically moves a centre by 0.1 eV, or by 0.3 for an early metal's d and 0.7 for a metal's p."}, "notes": ["Our DFT code projects the states on free atoms' orbitals, made orthogonal by Löwdin's method, and our own script averages over energy, so counts and shares are approximate.", "A shell's centre is the mean energy of the middle 80% of its filled states, over all its element's atoms, and its marks are the means around their 10% and 90% points. Its count includes its share of the bonds, so a formally empty shell has one too.", "Energies are from the valence-band top, and states are counted down to −12 eV. A shell may have gaps between its marks, so its centre is a mean and needn't be a level. Weight in a distant band can pull a mark far out, and the centre too.", "The shares of the highest filled and the lowest empty state are means over any states that are degenerate with them. Those within 0.3 eV can differ, since a flatter band nearby can outweigh that state.", "The rest of the states lies in shells that aren't named, such as most elements' outer s, or in no orbital, as between the atoms.", "The remaining notes are on the crystal's structure and ground state.", "In a crystal of molecules, the gap in r²SCAN+rVV10 was typically 35 to 45% narrower than by G₀W₀ in our tests."], "caution": "Some of these results are doubtful; see the notes after them.", "values": {"filled_shells": {"C 2p": {"electrons_per_atom": 2.9, "centre_eV": -5.12, "lower_mark_eV": -8.7, "upper_mark_eV": -3.1}, "H 1s": {"electrons_per_atom": 0.6, "centre_eV": -5.6, "lower_mark_eV": -9.8, "upper_mark_eV": -3.1}, "O 2p": {"electrons_per_atom": 5.0, "centre_eV": -3.51, "lower_mark_eV": -7.1, "upper_mark_eV": -1.0}, "N 2p": {"electrons_per_atom": 3.6, "centre_eV": -7.05, "lower_mark_eV": -10.2, "upper_mark_eV": -3.1}, "Cl 3p": {"electrons_per_atom": 5.7, "centre_eV": -0.52, "lower_mark_eV": -1.2, "upper_mark_eV": -0.2}}, "shares_within_0.3_eV_of_the_valence_band_top_percent": {"Cl 3p": 91, "C 2p": 3, "N 2p": 2, "O 2p": 2, "H 1s": 1, "the rest": 1}, "shares_within_0.3_eV_of_the_conduction_band_bottom_percent": {"H 1s": 49, "C 2p": 8, "Cl 3p": 2, "O 2p": 1, "N 2p": 1, "the rest": 38}, "shares_of_the_highest_filled_state_percent": {"Cl 3p": 92, "C 2p": 4, "N 2p": 2, "H 1s": 1, "the rest": 1}, "shares_of_the_lowest_empty_state_percent": {"H 1s": 51, "C 2p": 7, "N 2p": 2, "Cl 3p": 1, "O 2p": 1, "the rest": 38}}, "structure": {"cell": {"a": 7.245, "b": 8.008, "c": 11.221, "alpha": 87.73, "beta": 77.83, "gamma": 88.61}, "sites": [["C", "2i", 0.0788, 0.1666, 0.2517], ["C", "2i", 0.1098, 0.7679, 0.7699], ["C", "2i", 0.1672, 0.6114, 0.5731], ["C", "2i", 0.2993, 0.7445, 0.5051], ["C", "2i", 0.3245, 0.9453, 0.1884], ["C", "2i", 0.3705, 0.9132, 0.3124], ["H", "2i", 0.0204, 0.3032, 0.8655], ["H", "2i", 0.0285, 0.9177, 0.2339], ["H", "2i", 0.0235, 0.6345, 0.5598], ["H", "2i", 0.0762, 0.1448, 0.3487], ["H", "2i", 0.0691, 0.5142, 0.7503], ["H", "2i", 0.1034, 0.7394, 0.8666], ["H", "2i", 0.1156, 0.0217, 0.1006], ["H", "2i", 0.1177, 0.7891, 0.3873], ["H", "2i", 0.1603, 0.5843, 0.0999], ["H", "2i", 0.1917, 0.2534, 0.2143], ["H", "2i", 0.2214, 0.8582, 0.7384], ["H", "2i", 0.2123, 0.4863, 0.5424], ["H", "2i", 0.2723, 0.8655, 0.5475], ["H", "2i", 0.2975, 0.5746, 0.719], ["H", "2i", 0.2719, 0.3859, 0.9583], ["H", "2i", 0.3029, 0.66, 0.3325], ["H", "2i", 0.3458, 0.833, 0.1352], ["H", "2i", 0.3403, 0.0214, 0.3701], ["H", "2i", 0.4032, 0.5337, 0.9113], ["H", "2i", 0.4173, 0.0414, 0.1389], ["H", "2i", 0.4477, 0.7097, 0.4979], ["H", "2i", 0.4793, 0.1184, 0.7004], ["O", "2i", 0.0713, 0.6306, 0.1702], ["O", "2i", 0.2851, 0.5058, 0.9671], ["N", "2i", 0.1263, 0.005, 0.1916], ["N", "2i", 0.1622, 0.6084, 0.7064], ["N", "2i", 0.2635, 0.7696, 0.3799], ["Cl", "2i", 0.1665, 0.1628, 0.5849], ["Cl", "2i", 0.2154, 0.1319, 0.9268], ["Cl", "2i", 0.423, 0.4318, 0.282]], "relaxed_in": "r²SCAN+rVV10", "starting_structure": "a measured one from the Crystallography Open Database"}, "ground_state": {"method": "r²SCAN+rVV10", "program": "our DFT code", "energy_above_hull_meV_per_atom": 110, "magnetic_order": "none"}, "notes_on_the_results": {"notes": ["What a shell has below the lowest energy that is counted, as in the 2s bands of N, O and F, is left out, so its count can be short. That limit may run through a band here, so the marks and centres of N 2p may depend on it."]}, "run_times": {"this_property": ["Our DFT code, r²SCAN+rVV10 single point with density of states (72 atoms, 36 k-points, 280-point k-mesh for the density of states): 1.9 min on 16 vCPUs (AMD EPYC)."]}}